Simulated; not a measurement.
{"formula": "C16H16N4", "space_group": "P-1", "property": "orbital make-up of the electronic states", "method": {"name": "r²SCAN+rVV10, with Löwdin's projections of the states", "program": "our DFT code", "known_error": "In our tests on 61 crystals, our DFT code and VASP agreed within 0.05 eV on a centre and 1 point on a share nine times in ten, but another choice of orbitals often changes a share by 10 to 60% of itself, and typically moves a centre by 0.1 eV, or by 0.3 for an early metal's d and 0.7 for a metal's p."}, "notes": ["Our DFT code projects the states on free atoms' orbitals, made orthogonal by Löwdin's method, and our own script averages over energy, so counts and shares are approximate.", "A shell's centre is the mean energy of the middle 80% of its filled states, over all its element's atoms, and its marks are the means around their 10% and 90% points. Its count includes its share of the bonds, so a formally empty shell has one too.", "What a shell has below the lowest energy that is counted, as in the 2s bands of N, O and F, is left out, so its count can be short.", "Energies are from the valence-band top, and states are counted down to −12 eV. A shell may have gaps between its marks, so its centre is a mean and needn't be a level. Weight in a distant band can pull a mark far out, and the centre too.", "The shares of the highest filled and the lowest empty state are means over any states that are degenerate with them. Those within 0.3 eV can differ, since a flatter band nearby can outweigh that state.", "The rest of the states lies in shells that aren't named, such as most elements' outer s, or in no orbital, as between the atoms.", "The remaining notes are on the crystal's structure and ground state.", "In a crystal of molecules, the gap in r²SCAN+rVV10 was typically 35 to 45% narrower than by G₀W₀ in our tests."], "structure": {"cell": {"a": 6.304, "b": 8.922, "c": 11.597, "alpha": 93.12, "beta": 89.19, "gamma": 93.72}, "sites": [["C", "2i", 0.0006, 0.1961, 0.1896], ["C", "2i", 0.0106, 0.6853, 0.6031], ["C", "2i", 0.0704, 0.2292, 0.4974], ["C", "2i", 0.0872, 0.5212, 0.1993], ["C", "2i", 0.0974, 0.5463, 0.86], ["C", "2i", 0.1304, 0.9288, 0.7624], ["C", "2i", 0.1362, 0.2778, 0.2915], ["C", "2i", 0.1413, 0.1269, 0.1028], ["C", "2i", 0.1438, 0.6996, 0.87], ["C", "2i", 0.1442, 0.6671, 0.2228], ["C", "2i", 0.2405, 0.4528, 0.9078], ["C", "2i", 0.2465, 0.4199, 0.2424], ["C", "2i", 0.2969, 0.1709, 0.3353], ["C", "2i", 0.3019, 0.2021, 0.466], ["C", "2i", 0.3465, 0.6874, 0.2897], ["C", "2i", 0.3822, 0.5265, 0.3259], ["H", "2i", 0.0011, 0.4362, 0.416], ["H", "2i", 0.0209, 0.8789, 0.4976], ["H", "2i", 0.0537, 0.2898, 0.5811], ["H", "2i", 0.0561, 0.7597, 0.1964], ["H", "2i", 0.1783, 0.7156, 0.6208], ["H", "2i", 0.2411, 0.0532, 0.3166], ["H", "2i", 0.3239, 0.8802, 0.9409], ["H", "2i", 0.3615, 0.11, 0.5116], ["H", "2i", 0.3453, 0.3829, 0.1687], ["H", "2i", 0.3248, 0.5152, 0.4147], ["H", "2i", 0.3338, 0.7666, 0.3646], ["H", "2i", 0.4045, 0.3028, 0.4882], ["H", "2i", 0.4071, 0.708, 0.9743], ["H", "2i", 0.4512, 0.187, 0.2923], ["H", "2i", 0.4782, 0.733, 0.2371], ["H", "2i", 0.4504, 0.4986, 0.6764], ["N", "2i", 0.2297, 0.0261, 0.7219], ["N", "2i", 0.2507, 0.0691, 0.0362], ["N", "2i", 0.3105, 0.767, 0.9261], ["N", "2i", 0.3612, 0.3762, 0.945]], "relaxed_in": "r²SCAN+rVV10", "starting_structure": "a measured one from the Crystallography Open Database"}, "values": {"filled_shells": {"C 2p": {"electrons_per_atom": 2.7, "centre_eV": -5.45, "lower_mark_eV": -9.8, "upper_mark_eV": -2.8}, "H 1s": {"electrons_per_atom": 0.7, "centre_eV": -5.85, "lower_mark_eV": -10.0, "upper_mark_eV": -3.0}, "N 2p": {"electrons_per_atom": 3.6, "centre_eV": -4.78, "lower_mark_eV": -8.6, "upper_mark_eV": -2.8}}, "shares_within_0.3_eV_of_the_valence_band_top_percent": {"C 2p": 66, "N 2p": 26, "H 1s": 6, "the rest": 2}, "shares_within_0.3_eV_of_the_conduction_band_bottom_percent": {"C 2p": 60, "N 2p": 29, "H 1s": 2, "the rest": 8}, "shares_of_the_highest_filled_state_percent": {"C 2p": 64, "N 2p": 28, "H 1s": 6, "the rest": 2}, "shares_of_the_lowest_empty_state_percent": {"C 2p": 59, "N 2p": 30, "H 1s": 2, "the rest": 9}}, "ground_state": {"method": "r²SCAN+rVV10", "program": "our DFT code", "energy_above_hull_meV_per_atom": 236, "magnetic_order": "none"}, "run_times": {"this_property": ["Our DFT code, r²SCAN+rVV10 single point with density of states (72 atoms, 36 k-points, 315-point k-mesh for the density of states): 4.5 min on 16 vCPUs (Intel Xeon)."]}}